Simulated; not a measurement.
{"formula": "CePd2Ge2", "space_group": "I4/mmm", "property": "a calculation that gave no result", "of": {"calculation": "magnetocrystalline anisotropy", "settings": {"functional": "r2SCAN", "self-consistent": false}}, "method": {"name": "magnetocrystalline anisotropy, for the crystal as relaxed in r²SCAN", "program": "dft"}, "notes": ["The remaining notes are on the crystal's structure and ground state.", "r²SCAN leaves the 4f electron of trivalent Ce at the Fermi level, which can make an insulator a metal. A partly filled 4f shell has several states in r²SCAN, and a calculation can end in one that is up to 0.1 eV per atom above the lowest.", "r²SCAN can give a metal moments that are too large, or that the real one lacks, and can choose the wrong order."], "caution": "The crystal's structure or ground state is in some doubt; see the notes after the results.", "structure": {"cell": {"a": 4.348, "c": 10.078}, "sites": [["Ce", "2a", 0, 0, 0], ["Pd", "4d", 0, 0.5, 0.25], ["Ge", "4e", 0, 0, 0.3775]], "relaxed_in": "r²SCAN", "starting_structure": "a calculated one from the Materials Project"}, "ground_state": {"method": "r²SCAN", "program": "dft", "energy_above_hull_meV_per_atom": 0, "magnetic_order": "antiferromagnetic"}, "notes_on_the_results": {"notes": ["The anisotropy is not settled, since the spins' response to spin–orbit coupling could not be solved.", "The remaining notes are on the crystal's structure and ground state.", "Learned potentials relaxed some other structures of this formula and put them higher, and DFT didn't calculate them, so one may still be lower."]}, "run_times": {"this_calculation": ["r²SCAN single point with force-theorem magnetic anisotropy, stopped by an error (10 atoms, 216 k-points, spin-polarised): 52 s on 16 vCPUs (AMD EPYC)."]}}